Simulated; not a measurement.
{"formula": "Rb2LiPbI5", "space_group": "Cmc2_1", "property": "electric field gradients and quadrupole couplings", "method": {"name": "r²SCAN+rVV10", "program": "dft", "known_error": "In our tests on 74 crystals, 83 quadrupole couplings of various elements lay typically 10% from the measured ones, and within 25% four times in five, though small ones can be far off."}, "notes": ["The gradients are for atoms at rest. Vzz is the tensor's principal value of largest size. A coupling is the size of eQVzz/h, for the isotope's tabulated quadrupole moment Q (Stone, IAEA, INDC(NDS)-0833, 2021). A site's number counts its element's sites in the structure's order.", "Spin–orbit coupling is left out, which can move the gradients at and beside Pb and I. In our tests it moved some heavy elements' by next to nothing, and Bi's in Bi₂Se₃ by over half.", "We haven't compared a gradient at Pb with measurement, so the known error doesn't cover it.", "The remaining notes are on the crystal's structure and ground state.", "Without spin–orbit coupling, the gap in r²SCAN+rVV10 of a halide of Tl or Pb is typically about 10% too narrow.", "With spin–orbit coupling a gap in r²SCAN+rVV10 is usually too narrow, so it needn't be nearer the real one than the gap without."], "caution": "Some of these results are doubtful; see the notes after them.", "structure": {"cell": {"a": 4.782, "b": 20.639, "c": 14.822}, "sites": [["Rb", "4a", 0, 0.1097, 0], ["Rb", "4a", 0, 0.1257, 0.3636], ["Li", "4a", 0, 0.4472, 0.2555], ["Pb", "4a", 0, 0.2021, 0.6662], ["I", "4a", 0, 0.0439, 0.6614], ["I", "4a", 0, 0.2904, 0.0192], ["I", "4a", 0, 0.31, 0.3176], ["I", "4a", 0, 0.3545, 0.6798], ["I", "4a", 0, 0.5042, 0.4174]], "relaxed_in": "r²SCAN+rVV10", "starting_structure": "a calculated one from the Alexandria database"}, "values": {"sites": {"Rb1": {"Vzz_1e21_V_per_m2": 2.29, "asymmetry": 0.9, "isotope": "87Rb", "quadrupole_coupling_size_MHz": 7.41, "highest_NQR_line_MHz": 4.17}, "Rb2": {"Vzz_1e21_V_per_m2": 1.9, "asymmetry": 0.16, "isotope": "87Rb", "quadrupole_coupling_size_MHz": 6.14, "highest_NQR_line_MHz": 3.08}, "Li": {"Vzz_1e21_V_per_m2": 0.098, "asymmetry": 0.35, "isotope": "7Li", "quadrupole_coupling_size_MHz": 0.094, "highest_NQR_line_MHz": 0.048}, "Pb": {"Vzz_1e21_V_per_m2": -12.7, "asymmetry": 0.33}, "I1": {"Vzz_1e21_V_per_m2": -12.3, "asymmetry": 0.99, "isotope": "127I", "quadrupole_coupling_size_MHz": 205, "highest_NQR_line_MHz": 54.3}, "I2": {"Vzz_1e21_V_per_m2": -21.6, "asymmetry": 0.38, "Vzz_axis": "along b", "isotope": "127I", "quadrupole_coupling_size_MHz": 360, "highest_NQR_line_MHz": 105}, "I3": {"Vzz_1e21_V_per_m2": -12.6, "asymmetry": 0.3, "Vzz_axis": "along b", "isotope": "127I", "quadrupole_coupling_size_MHz": 210, "highest_NQR_line_MHz": 61.9}, "I4": {"Vzz_1e21_V_per_m2": 19.0, "asymmetry": 0.25, "Vzz_axis": "along b (towards a neighbouring Pb)", "isotope": "127I", "quadrupole_coupling_size_MHz": 316, "highest_NQR_line_MHz": 93.7}, "I5": {"Vzz_1e21_V_per_m2": -3.19, "asymmetry": 0.88, "Vzz_axis": "along a", "isotope": "127I", "quadrupole_coupling_size_MHz": 53.1, "highest_NQR_line_MHz": 14.3}}}, "ground_state": {"method": "r²SCAN+rVV10", "program": "dft", "energy_above_hull_meV_per_atom": 3, "magnetic_order": "none"}, "notes_on_the_results": {"notes": ["By Löwdin's projections, I2's p orbital along the axis of Vzz holds 1.93 electrons, and the two across it 1.75 each on average; I3's p orbital along the axis of Vzz holds 1.90 electrons, and the two across it 1.78 each on average; I4's p orbital along the axis of Vzz holds 1.73 electrons, and the two across it 1.92 each on average. These counts move charge from anions to cations, so they compare only between sites with like neighbours, and to about 0.03 electron. In our tests an imbalance of under 0.2 electron followed the gradient poorly.", "Where the asymmetry is near 1, Vzz's sign and axis say little.", "The remaining notes are on the crystal's structure and ground state.", "The crystal's relaxation moved far from the starting structure."]}, "run_times": {"this_property": ["r²SCAN+rVV10 single point with electric field gradients (18 atoms, 81 k-points): 36 s on 16 vCPUs (Intel Xeon).", "r²SCAN+rVV10 single point (18 atoms, 81 k-points): 81 s on 16 vCPUs (Intel Xeon).", "Together these used 31 vCPU-minutes."]}}